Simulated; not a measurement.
{"formula": "CuTi4Se8", "space_group": "F-43m", "property": "relaxed structure and formation energy", "method": {"name": "r²SCAN", "program": "dft", "known_error": "On compounds other than oxides and halides in our tests, it missed measured formation enthalpies by 0.06 eV per atom and volumes by 1.6% on average. Its competing phases and elements may have used any of our builds. Put on one zero, their energies agreed within 0.13 meV per atom in nine of ten, but about one magnetic run in fifty ended in another state."}, "notes": ["A learned potential took the relaxation's first steps, and DFT finished it. No distortion of lower symmetry was looked for, except any that an order of spins or orbitals brings, so the crystal may be unstable against one.", "The hull is built from a list of measured and predicted phases of these elements, in the same method. Most of those were relaxed by a learned potential and then loosely by DFT, which in a few left the potential's cell as it was.", "In our tests the cohesive energies of 22 transition metals missed by 0.4 eV per atom on average, and a compound carries its elements' errors in proportion.", "The states at the Fermi level are averaged over about 0.1 eV.", "A label such as Se1 counts that element's sites, in the structure's order.", "The formation energy is relative to fcc Cu, ω-Ti (lower in r²SCAN than its usual form) and trigonal Se.", "Our list of phases has no other structure of this formula, so none was compared."], "caution": "Some of these results are doubtful; see the notes after them.", "values": {"formation_energy_eV_per_atom": -1.193, "energy_above_hull_meV_per_atom": 5, "cohesive_energy_eV_per_atom": 4.49, "band_gap_eV": 0.0, "states_at_fermi_level_per_eV_per_atom": 0.51, "unenhanced_sommerfeld_coefficient_mJ_per_K2_per_mol_of_atoms": 1.21, "density_g_per_cm3": 5.21, "volume_Å3_per_atom": 21.76, "magnetic_order": "ferromagnetic", "kind_of_order_is_decided_in_this_method": false, "net_moment_μB_per_formula_unit": 0.65, "dimensions_of_bonding": 3, "is_polar": false, "nearest_neighbours_Å": {"Cu–Se": 2.35, "Ti–Se": 2.54}, "neighbours": {"Cu": "4 Se at 2.35 Å [CuSe₄ tetrahedron]", "Ti": "6 Se (3 at 2.54 and 3 at 2.60 Å) [TiSe₆ octahedron, angles 85 to 92°]", "Se1": "1 Cu at 2.35 Å and 3 Ti at 2.60 Å", "Se2": "3 Ti at 2.54 Å"}, "shortest_distances_of_other_pairs_Å": {"Ti–Ti": 3.55}, "lowest_mixture_of_other_formulas": [{"formula": "TiSe2", "space_group": "P-3m1", "share_of_atoms": 0.923, "formation_energy_eV_per_atom": -1.297, "structure_is_from": "the Materials Project"}, {"formula": "Cu", "share_of_atoms": 0.077}], "energy_above_that_mixture_meV_per_atom": 5}, "structure": {"cell": {"a": 10.42}, "sites": [["Cu", "4a", 0, 0, 0], ["Ti", "16e", 0.3795, 0.3795, 0.3795], ["Se", "16e", 0.1302, 0.1302, 0.1302], ["Se", "16e", 0.6234, 0.6234, 0.6234]], "relaxed_in": "r²SCAN", "before_relaxation": {"source": "a calculated one from the Alexandria database", "space_group": "F-43m", "cell": {"a": 10.46}, "sites": [["Cu", "4a", 0, 0, 0], ["Ti", "16e", 0.38, 0.38, 0.38], ["Se", "16e", 0.1305, 0.1305, 0.1305], ["Se", "16e", 0.6242, 0.6242, 0.6242]]}}, "notes_on_the_results": {"notes": ["Through its 4 Se, Cu shares corners with 12 Ti. Through its 6 Se, Ti shares edges with 6 Ti, and corners with 3 Cu.", "The relaxed crystal is itself among the listed phases, one from Alexandria.", "The magnetic order is undecided, since the lowest states are too close to rank with confidence. DFT often gives a metal weak moments that the real one lacks, so this one's may not be real."]}, "run_times": {"relaxation_and_ground_state": ["The learned potential PET-MAD, first guess at the structure, which DFT may not use (13 atoms): 12 s on 4 vCPUs (Intel Xeon).", "r²SCAN single point, 3 runs (13 atoms): from 12 s (3×3×3 k-mesh, spin-polarised) to 69 s (7×7×7 k-mesh, spin-polarised) on 4 vCPUs, summing to 99 s.", "r²SCAN relaxation (13 atoms, 5×5×5 k-mesh, spin-polarised, 5 steps): 12 s on 16 vCPUs (AMD EPYC).", "r²SCAN single point, 2 runs (13 atoms, 6×6×6 k-mesh, light settings): 14 s and 29 s (spin-polarised) on 4 vCPUs (AMD EPYC).", "r²SCAN single point, 5 runs (spin-polarised, light settings): from 17 s (13 atoms, 6×6×6 k-mesh) to 61 s (26 atoms, 108 k-points) on 16 vCPUs (AMD EPYC), summing to 3.6 min.", "r²SCAN single point with band energies, 2 runs (13 atoms, 7×7×7 k-mesh, spin-polarised): 19 s (bands at 8 k-points) and 28 s (bands at 47 k-points) on 16 vCPUs (AMD EPYC).", "Together these used 84 vCPU-minutes."]}}